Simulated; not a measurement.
{"material": "amorphous SiO₂/largely crystalline HfO₂ with an oxide layer of 50% Ge and 50% Lu, at 10.9×10¹⁴ cations/cm²", "family": "thinner and thicker dipole layers between amorphous silica and largely crystalline hafnia", "design": {"dopant": "Ge", "codopant": "Lu", "share": 50, "cations": 12}, "added_cations_1e14_per_cm2": {"Ge": 5.44, "Lu": 5.44}, "method": "Learned potentials made this structure. NEP89 quenched the two films, and PET-MAD relaxed them, and then, with every mass set to 25 u, melted the middle of the stack at 5000 K, held it at 3200 K for 4.5 ps, cooled it to 1400 K in 9 ps and then to 100 K, and relaxed it. r²SCAN at 500 eV (PAW, Γ point, dipole correction) then relaxed it for up to 12 steps, towards 0.12 eV/Å. Atoms tagged 0 stayed where the potentials put them, and those tagged 2 moved as one body. The undoped stacks' and crystalline oxides' values were calculated beforehand in the DFT code, with the same PAW files. A threshold shift is the vacuum step of a blank, which is the same stack with a layer of HfO₂, less this stack's. The blank's layer has as many cations as this one. What HSE06 adds to the blank is taken from a blank with eight. No cell was tested for whether bonds still join the silica to the hafnia.", "check_against_measurements": "At this dose the method failed its check. With La, Al and Y, mean shifts from the blank were 0.37 V off, where predicting no shift gives 0.29, though the three came out in the measured order. From the stack with no layer, which wasn't the check's zero, they were 0.20 V off. The measured values were interpolated or scaled from other doses, and the other elements and quantities are unchecked at this one. No measured shift was compared for Ge. No measured shift was compared for Lu.", "limits": "There is no silicon channel, gate metal or fixed charge, and the layer was put at the interface by hand. The potentials have no explicit long-range electrostatics. PET-MAD's energies favour large dipoles more than r²SCAN's do, so it probably exaggerates differences between layers. The slab's free faces can set its gap. The melt's height is fixed by an assumed volume for each oxide, which the added thickness mostly repeats.", "note": "This is one small glass. Its step scatters from glass to glass by 0.6 to 1.2 V, depending on the layer, so only the mean of many is a prediction. A state's shares are as the DFT code divides it among the atoms, and another division would give other shares.", "zero_of_the_shifts": "The blank only adds HfO₂ to HfO₂, which should shift nothing, yet its vacuum step lies 0.41 ± 0.05 V from that of the stack with no layer, for an unknown cause. So the zero of these shifts is unsure by about that much, and those from the blank were mostly more negative than the measured ones. This layer's mean shift is negative from the blank and positive from the stack with no layer, so the calculation doesn't show which way it moves a threshold.", "threshold_shift_of_all_cells_V": {"mean": -0.181, "standard_error": 0.082, "cells": 127, "mean_from_the_stack_with_no_layer": 0.219}, "r2SCAN": {"vacuum_step_hafnia_less_silica_eV": -1.975, "slab_gap_eV": 3.586, "highest_filled_state_shares": {"O": 0.89, "Si": 0.02, "Hf": 0.02, "Ge": 0.0, "Lu": 0.08}, "lowest_empty_state_shares": {"O": 0.58, "Si": 0.03, "Hf": 0.03, "Ge": 0.32, "Lu": 0.03}, "threshold_shift_V": 0.506, "largest_force_left_eV_per_angstrom": 0.068, "dopants": {"Ge": {"effective_coordination_number": 4.14, "oxygen_bond_angstrom": 1.782, "share_of_its_oxygens_on_Si": 0.23, "share_of_its_oxygens_on_Hf": 0.5}, "Lu": {"effective_coordination_number": 5.12, "oxygen_bond_angstrom": 2.201, "share_of_its_oxygens_on_Si": 0.52, "share_of_its_oxygens_on_Hf": 0.32}}, "Si_O_Si_bridges": 40, "oxygens_on_one_Si": 16, "O_O_bonds": 0}, "structure_from_the_learned_potentials": {"cell_angstrom": [10.5, 10.5, 31.0], "elements": "O O Si O O O O O O O Si O O O Si Si O O Si Si O O Si Si O O Si O Si Si O Si Si Si Si Si O Si Si O Si O Si O O O O O Si O O O O O O Si O O O O O O O Si O O Si O O O O O O Hf Hf Hf O O O Hf O O O O O Hf O O O Hf Hf Hf O O O Hf O O O O O Hf O O O O O O O Hf O O O O Hf O Hf O O Hf Hf O O O Hf O O O O O Hf O Hf Hf Hf Hf O Hf O O O Hf O Hf Ge O O O O Ge Lu O O O O Lu Ge O O Ge O O Lu Lu O Lu Lu O O O O Ge O O Ge O O", "tags": "101000101101001011110110100000111000111111111010111100001000001000010111221122212111221111121222212112122121221211111212211122222221111211122221111111111111111111111111111111111", "positions_angstrom": [[8.271, 8.718, 10.305], [10.096, 2.97, 6.414], [0.98, 9.541, 11.51], [10.276, 7.886, 8.537], [8.275, 9.634, 7.893], [0.673, 5.413, 7.655], [9.148, 2.556, 11.335], [6.567, 9.819, 5.748], [1.195, 6.388, 10.085], [1.316, 0.189, 12.664], [7.968, 6.648, 6.762], [2.354, 2.143, 19.541], [10.433, 0.871, 7.958], [6.603, 4.826, 8.755], [1.08, 2.373, 18.512], [10.237, 1.318, 6.403], [7.203, 2.314, 13.31], [0.421, 4.214, 11.144], [7.657, 2.058, 11.736], [1.738, 5.061, 10.802], [8.426, 7.992, 5.907], [2.741, 4.234, 9.862], [8.454, 0.322, 15.476], [3.906, 7.888, 8.313], [3.461, 2.333, 11.606], [9.047, 0.356, 5.779], [1.273, 0.52, 8.789], [5.052, 3.951, 6.933], [8.095, 9.594, 6.281], [8.754, 8.41, 8.845], [5.895, 5.367, 11.494], [3.822, 8.658, 11.425], [3.16, 2.662, 10.074], [2.573, 0.771, 6.249], [4.541, 2.48, 7.384], [5.128, 10.182, 6.414], [4.379, 10.018, 12.075], [0.482, 0.268, 14.12], [8.396, 9.477, 11.717], [7.501, 8.845, 12.826], [6.807, 4.567, 10.383], [0.763, 1.265, 17.431], [7.442, 2.933, 14.809], [4.23, 5.202, 14.026], [9.365, 0.207, 14.094], [2.347, 10.496, 7.685], [3.796, 2.537, 15.29], [4.578, 6.407, 8.164], [9.535, 3.851, 10.443], [8.367, 4.963, 10.67], [10.446, 2.523, 19.715], [6.677, 2.962, 10.778], [7.896, 7.128, 8.332], [5.435, 1.147, 7.096], [3.135, 2.264, 6.588], [9.962, 4.317, 7.376], [7.784, 0.483, 11.458], [4.354, 2.448, 8.99], [2.32, 7.533, 8.074], [6.473, 6.124, 6.405], [8.878, 5.3, 6.652], [1.109, 0.936, 5.568], [4.129, 8.396, 9.852], [0.96, 6.769, 8.549], [9.624, 3.639, 8.823], [4.681, 8.892, 7.299], [5.628, 5.337, 7.556], [1.868, 1.815, 9.533], [3.78, 10.468, 5.49], [10.004, 9.162, 12.009], [1.141, 1.656, 14.583], [0.901, 10.007, 9.977], [5.853, 5.655, 23.5], [7.107, 2.153, 25.081], [1.096, 5.67, 21.38], [6.214, 2.018, 21.451], [8.576, 5.657, 23.686], [5.853, 2.153, 23.499], [5.815, 0.404, 25.456], [8.754, 7.276, 20.086], [5.814, 7.41, 25.455], [4.802, 0.396, 21.836], [4.725, 4.043, 21.731], [4.008, 3.696, 17.856], [0.561, 3.905, 25.448], [9.692, 7.405, 23.974], [5.188, 5.505, 19.539], [9.955, 0.531, 21.877], [9.544, 7.295, 14.991], [1.034, 2.164, 21.462], [3.718, 0.365, 19.857], [7.11, 9.152, 25.081], [7.98, 1.866, 20.025], [3.328, 2.156, 23.695], [5.856, 9.15, 23.498], [9.69, 3.905, 23.973], [0.561, 0.404, 25.448], [9.981, 7.528, 21.679], [8.577, 9.154, 23.687], [10.236, 5.425, 19.92], [7.22, 7.322, 21.602], [4.44, 7.408, 23.986], [2.002, 7.492, 21.486], [8.257, 7.403, 25.504], [3.002, 3.905, 25.508], [4.69, 7.259, 21.717], [5.814, 3.907, 25.456], [4.185, 10.367, 14.652], [8.255, 3.905, 25.5], [1.852, 9.154, 25.081], [2.452, 5.706, 19.696], [0.56, 7.405, 25.448], [9.958, 7.688, 18.604], [2.086, 0.443, 21.496], [8.073, 6.159, 15.726], [4.911, 2.156, 19.955], [8.832, 3.811, 20.329], [0.604, 5.649, 23.492], [4.887, 9.15, 19.946], [1.854, 5.653, 25.08], [7.109, 5.655, 25.081], [2.113, 3.871, 21.435], [6.883, 10.459, 15.289], [7.839, 9.204, 20.039], [9.691, 0.406, 23.975], [3.325, 9.158, 23.695], [3.001, 0.406, 25.51], [3.326, 5.657, 23.694], [0.6, 2.153, 23.493], [8.257, 0.404, 25.503], [4.442, 0.406, 23.986], [2.261, 9.174, 19.602], [3.707, 3.898, 19.87], [0.937, 9.274, 21.278], [6.19, 9.085, 21.441], [4.442, 3.907, 23.984], [1.25, 7.613, 16.803], [6.19, 5.579, 21.385], [4.063, 0.389, 17.978], [0.602, 9.15, 23.493], [8.574, 2.154, 23.687], [1.854, 2.154, 25.08], [3.0, 7.405, 25.509], [3.527, 7.548, 19.972], [0.724, 7.771, 15.153], [6.2, 2.743, 15.881], [7.325, 0.309, 21.793], [9.504, 5.096, 16.701], [1.985, 7.191, 14.113], [5.522, 6.275, 17.852], [0.246, 3.199, 15.836], [10.026, 3.82, 21.907], [4.575, 7.575, 12.452], [2.204, 8.511, 11.626], [1.493, 4.551, 14.863], [0.569, 5.923, 17.929], [5.416, 6.101, 13.025], [0.948, 9.539, 15.087], [5.533, 5.256, 16.394], [2.474, 5.525, 13.861], [2.488, 5.431, 12.145], [8.626, 2.051, 15.582], [0.344, 9.534, 17.711], [3.217, 1.293, 13.395], [7.288, 3.79, 21.658], [5.016, 0.81, 16.229], [5.711, 9.129, 13.738], [6.442, 6.854, 14.233], [7.752, 5.492, 19.905], [7.131, 6.873, 17.459], [7.875, 4.456, 14.666], [8.701, 0.249, 20.53], [1.139, 3.778, 17.728], [9.115, 10.098, 16.712], [4.644, 3.74, 16.237], [4.172, 7.318, 18.025], [10.236, 10.09, 19.738]]}, "structure_after_r2SCAN": {"cell_angstrom": [10.5, 10.5, 31.0], "elements": "O O Si O O O O O O O Si O O O Si Si O O Si Si O O Si Si O O Si O Si Si O Si Si Si Si Si O Si Si O Si O Si O O O O O Si O O O O O O Si O O O O O O O Si O O Si O O O O O O Hf Hf Hf O O O Hf O O O O O Hf O O O Hf Hf Hf O O O Hf O O O O O Hf O O O O O O O Hf O O O O Hf O Hf O O Hf Hf O O O Hf O O O O O Hf O Hf Hf Hf Hf O Hf O O O Hf O Hf Ge O O O O Ge Lu O O O O Lu Ge O O Ge O O Lu Lu O Lu Lu O O O O Ge O O Ge O O", "tags": "101000101101001011110110100000111000111111111010111100001000001000010111221122212111221111121222212112122121221211111212211122222221111211122221111111111111111111111111111111111", "positions_angstrom": [[8.283, 8.634, 10.325], [10.096, 2.97, 6.414], [0.992, 9.533, 11.429], [10.276, 7.886, 8.537], [8.275, 9.634, 7.893], [0.673, 5.413, 7.655], [9.244, 2.542, 11.286], [6.567, 9.819, 5.748], [1.217, 6.416, 10.094], [1.302, 0.283, 12.465], [7.968, 6.648, 6.762], [2.514, 2.3, 19.172], [10.433, 0.871, 7.958], [6.603, 4.826, 8.755], [1.236, 2.498, 18.153], [10.237, 1.318, 6.403], [7.289, 2.314, 13.155], [0.447, 4.274, 11.171], [7.751, 2.017, 11.604], [1.776, 5.07, 10.758], [8.426, 7.992, 5.907], [2.684, 4.233, 9.741], [8.49, 0.384, 15.335], [3.906, 7.888, 8.313], [3.508, 2.441, 11.552], [9.047, 0.356, 5.779], [1.273, 0.52, 8.789], [5.052, 3.951, 6.933], [8.095, 9.594, 6.281], [8.754, 8.41, 8.845], [5.875, 5.272, 11.462], [3.869, 8.681, 11.378], [3.148, 2.688, 10.029], [2.573, 0.771, 6.249], [4.541, 2.48, 7.384], [5.128, 10.182, 6.414], [4.45, 10.026, 12.02], [0.46, 0.412, 13.899], [8.448, 9.456, 11.694], [7.526, 8.94, 12.838], [6.841, 4.524, 10.348], [0.873, 1.396, 17.086], [7.578, 3.005, 14.595], [4.263, 5.327, 14.109], [9.349, 0.318, 13.906], [2.347, 10.496, 7.685], [3.866, 2.729, 14.978], [4.578, 6.407, 8.164], [9.578, 3.873, 10.44], [8.381, 4.952, 10.688], [10.609, 2.664, 19.355], [6.763, 2.907, 10.653], [7.896, 7.128, 8.332], [5.435, 1.147, 7.096], [3.135, 2.264, 6.588], [9.962, 4.317, 7.376], [7.899, 0.454, 11.31], [4.354, 2.448, 8.99], [2.32, 7.533, 8.074], [6.473, 6.124, 6.405], [8.878, 5.3, 6.652], [1.109, 0.936, 5.568], [4.192, 8.405, 9.826], [0.96, 6.769, 8.549], [9.624, 3.639, 8.823], [4.681, 8.892, 7.299], [5.628, 5.337, 7.556], [1.866, 1.785, 9.574], [3.78, 10.468, 5.49], [10.052, 9.098, 11.996], [1.095, 1.822, 14.323], [0.845, 9.956, 9.9], [6.072, 5.822, 23.106], [7.326, 2.32, 24.688], [1.27, 5.826, 20.989], [6.386, 2.199, 21.039], [8.795, 5.824, 23.293], [6.072, 2.32, 23.106], [6.034, 0.571, 25.063], [8.91, 7.424, 19.653], [6.033, 7.577, 25.062], [4.993, 0.584, 21.454], [4.934, 4.172, 21.34], [4.108, 3.989, 17.418], [0.78, 4.072, 25.054], [9.911, 7.572, 23.581], [5.332, 5.694, 19.202], [10.127, 0.704, 21.495], [9.637, 7.36, 14.778], [1.218, 2.332, 21.078], [3.839, 0.511, 19.55], [7.328, 9.319, 24.688], [8.138, 2.029, 19.614], [3.547, 2.323, 23.302], [6.075, 9.317, 23.104], [9.909, 4.072, 23.58], [0.78, 0.572, 25.055], [10.15, 7.703, 21.286], [8.796, 9.321, 23.294], [10.384, 5.578, 19.565], [7.405, 7.485, 21.198], [4.659, 7.575, 23.592], [2.191, 7.634, 21.117], [8.476, 7.57, 25.111], [3.221, 4.072, 25.114], [4.882, 7.422, 21.344], [6.033, 4.074, 25.063], [4.215, 10.499, 14.56], [8.474, 4.072, 25.106], [2.071, 9.321, 24.688], [2.588, 5.882, 19.275], [0.779, 7.572, 25.055], [10.265, 7.855, 18.329], [2.248, 0.59, 21.116], [8.193, 6.209, 15.542], [5.078, 2.325, 19.526], [9.005, 3.965, 19.934], [0.822, 5.816, 23.098], [5.053, 9.318, 19.586], [2.073, 5.82, 24.686], [7.328, 5.822, 24.688], [2.309, 4.043, 21.028], [6.909, 10.563, 15.191], [8.03, 9.372, 19.657], [9.91, 0.573, 23.582], [3.544, 9.325, 23.302], [3.22, 0.573, 25.117], [3.545, 5.824, 23.3], [0.819, 2.32, 23.1], [8.476, 0.571, 25.109], [4.66, 0.573, 23.593], [2.42, 9.307, 19.243], [3.882, 4.059, 19.444], [1.084, 9.401, 20.883], [6.395, 9.252, 21.046], [4.661, 4.075, 23.591], [1.456, 7.728, 16.456], [6.388, 5.729, 21.01], [4.017, 0.52, 17.663], [0.821, 9.317, 23.1], [8.792, 2.321, 23.294], [2.073, 2.322, 24.686], [3.219, 7.572, 25.115], [3.708, 7.703, 19.602], [0.789, 7.899, 14.866], [6.263, 2.967, 15.55], [7.504, 0.488, 21.403], [9.562, 5.192, 16.602], [2.015, 7.315, 13.783], [5.756, 6.481, 17.565], [0.174, 3.362, 15.591], [10.223, 3.975, 21.517], [4.597, 7.569, 12.409], [2.256, 8.564, 11.535], [1.444, 4.802, 14.769], [0.807, 6.046, 17.607], [5.49, 6.124, 12.934], [0.983, 9.679, 14.84], [5.937, 5.368, 16.208], [2.493, 5.637, 13.734], [2.676, 5.341, 12.051], [8.652, 2.092, 15.479], [0.586, 9.675, 17.368], [3.201, 1.394, 13.302], [7.492, 3.94, 21.288], [5.066, 1.07, 16.028], [5.707, 9.199, 13.703], [6.578, 6.834, 14.072], [7.904, 5.627, 19.526], [7.375, 7.12, 17.285], [8.224, 4.457, 14.448], [8.883, 0.426, 20.132], [1.274, 3.898, 17.386], [9.227, 10.132, 16.503], [4.754, 4.045, 15.778], [4.37, 7.491, 17.64], [10.421, 10.287, 19.361]]}, "run_times": ["melt and quench of 2 cells with the learned potential PET-MAD, 64 runs (177 atoms): 4,263 to 6,006 s each on 4 vCPUs (AMD EPYC).", "r²SCAN relaxation, 127 runs (177 atoms): 154 to 1,325 s each on 16 vCPUs (AMD EPYC, Intel Xeon).", "HSE06 single point, 4 runs (177 atoms): 616 to 988 s each on 16 vCPUs (AMD EPYC, Intel Xeon).", "r²SCAN relaxation (177 atoms): 655 s on 16 vCPUs (Intel Xeon)."]}